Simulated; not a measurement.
{"formula": "HfTiRh2Bi2", "space_group": "Pm", "property": "relaxed structure and formation energy", "method": {"name": "r²SCAN", "program": "dft", "known_error": "On compounds other than oxides and halides in our tests, it missed measured formation enthalpies by 0.06 eV per atom and volumes by 1.6% on average. Its competing phases and elements may have used any of our builds. Put on one zero, their energies agreed within 0.13 meV per atom in nine of ten, but about one magnetic run in fifty ended in another state."}, "notes": ["A learned potential took the relaxation's first steps, and DFT finished it. No distortion of lower symmetry was looked for, except any that an order of spins or orbitals brings, so the crystal may be unstable against one.", "The values with spin–orbit coupling rest on a further run, with no atom moved. All the others leave it out. In our tests on four compounds of Pb, formation energies lay 0.12 eV per atom below measured enthalpies on average without the coupling, and 0.03 below with it.", "The hull is built from a list of measured and predicted phases of these elements, in the same method. Most of those were relaxed by a learned potential and then loosely by DFT, which in a few left the potential's cell as it was.", "In our tests the cohesive energies of 22 transition metals missed by 0.4 eV per atom on average, and a compound carries its elements' errors in proportion.", "Without spin–orbit coupling, which lowers free atoms of Tl, Pb, Bi and Po, the cohesive energy is too high.", "A label such as Hf1 counts that element's sites, in the structure's order.", "The formation energy is relative to hcp Hf, ω-Ti (lower in r²SCAN than its usual form), fcc Rh and rhombohedral Bi.", "Our list of phases has no other structure of this formula, so none was compared."], "caution": "Some of these results are doubtful; see the notes after them.", "values": {"formation_energy_eV_per_atom": -0.664, "energy_above_hull_meV_per_atom": 6, "cohesive_energy_eV_per_atom": 5.08, "band_gap_eV": 0.98, "gap_is_direct": false, "least_direct_gap_eV": 1.03, "density_g_per_cm3": 11.25, "volume_Å3_per_atom": 20.92, "magnetic_order": "none", "formation_energy_with_spin_orbit_eV_per_atom": -0.615, "band_gap_with_spin_orbit_eV": 0.93, "least_direct_gap_with_spin_orbit_eV": 0.99, "dimensions_of_bonding": 3, "is_polar": true, "nearest_neighbours_Å": {"Rh–Bi": 2.69, "Ti–Rh": 2.69, "Hf–Rh": 2.73}, "neighbours": {"Hf1, Hf2, Hf3 and Hf4": "4 Rh at 2.73 to 2.76 Å and 6 Bi at 3.13 to 3.21 Å", "Ti1, Ti2, Ti3 and Ti4": "4 Rh at 2.69 to 2.73 Å and 6 Bi at 3.11 to 3.17 Å", "Rh1": "4 Hf (1 at 2.73, 2 at 2.74 and 1 at 2.75 Å) and 4 Bi (3 at 2.76 and 1 at 2.77 Å)", "Rh2, Rh4 and Rh8": "4 Bi at 2.69 to 2.73 Å, 3 Ti at 2.70 to 2.73 Å and 1 Hf at 2.75 to 2.76 Å", "Rh3, Rh5 and Rh7": "4 Bi at 2.70 to 2.75 Å, 2 Ti at 2.69 to 2.73 Å and 2 Hf at 2.74 to 2.76 Å", "Rh6": "1 Ti at 2.70 Å, 3 Hf (2 at 2.73 and 1 at 2.76 Å) and 4 Bi (2 at 2.73, 1 at 2.75 and 1 at 2.79 Å)", "Bi1 and Bi6": "4 Rh at 2.69 to 2.75 Å, 2 Hf at 3.13 to 3.17 Å and 4 Ti at 3.11 to 3.16 Å", "Bi2 and Bi7": "4 Rh at 2.70 to 2.76 Å, 2 Ti at 3.14 to 3.17 Å and 4 Hf at 3.15 to 3.18 Å", "Bi3": "4 Rh (2 at 2.69 and 2 at 2.72 Å), 5 Ti (1 at 3.11 and 4 at 3.15 Å) and 1 Hf at 3.16 Å", "Bi4 and Bi8": "4 Rh at 2.71 to 2.79 Å, 3 Ti at 3.12 to 3.14 Å and 3 Hf at 3.17 to 3.21 Å", "Bi5": "4 Rh (2 at 2.74 and 2 at 2.76 Å), 1 Ti at 3.12 Å and 5 Hf (4 at 3.16 and 1 at 3.21 Å)"}, "lowest_mixture_of_other_formulas": [{"formula": "HfRhBi", "space_group": "F-43m", "share_of_atoms": 0.5, "formation_energy_eV_per_atom": -0.737, "structure_is_from": "Alexandria"}, {"formula": "TiRhBi", "space_group": "F-43m", "share_of_atoms": 0.5, "formation_energy_eV_per_atom": -0.603, "structure_is_from": "OQMD"}], "energy_above_that_mixture_meV_per_atom": 6}, "structure": {"cell": {"a": 8.918, "b": 4.463, "c": 13.377, "beta": 109.47}, "sites": [["Hf", "1a", 0, 0, 0], ["Hf", "1a", 0.2506, 0, 0.499], ["Hf", "1a", 0.5012, 0, 0.0003], ["Hf", "1b", 0.1246, 0.5, 0.7489], ["Ti", "1a", 0.7486, 0, 0.4974], ["Ti", "1b", 0.3764, 0.5, 0.2503], ["Ti", "1b", 0.6246, 0.5, 0.7473], ["Ti", "1b", 0.8748, 0.5, 0.2498], ["Rh", "1a", 0.1866, 0, 0.8745], ["Rh", "1a", 0.4396, 0, 0.3728], ["Rh", "1a", 0.6879, 0, 0.8722], ["Rh", "1a", 0.9347, 0, 0.3737], ["Rh", "1b", 0.063, 0.5, 0.1281], ["Rh", "1b", 0.3159, 0.5, 0.6241], ["Rh", "1b", 0.566, 0.5, 0.1277], ["Rh", "1b", 0.8088, 0.5, 0.6217], ["Bi", "1a", 0.1257, 0, 0.251], ["Bi", "1a", 0.3782, 0, 0.7493], ["Bi", "1a", 0.6263, 0, 0.2507], ["Bi", "1a", 0.8702, 0, 0.7455], ["Bi", "1b", 0.2518, 0.5, 0.0031], ["Bi", "1b", 0.502, 0.5, 0.4968], ["Bi", "1b", 0.7503, 0.5, 0.999], ["Bi", "1b", 0.9963, 0.5, 0.4975]], "relaxed_in": "r²SCAN", "before_relaxation": {"source": "a calculated one from the Open Quantum Materials Database", "space_group": "Pm", "cell": {"a": 8.967, "b": 4.486, "c": 13.448, "beta": 109.47}, "sites": [["Hf", "1a", 0, 0, 0], ["Hf", "1a", 0.2502, 0, 0.499], ["Hf", "1a", 0.5009, 0, 0.0006], ["Hf", "1b", 0.1245, 0.5, 0.749], ["Ti", "1a", 0.7491, 0, 0.4985], ["Ti", "1b", 0.376, 0.5, 0.2506], ["Ti", "1b", 0.6247, 0.5, 0.7485], ["Ti", "1b", 0.8749, 0.5, 0.2499], ["Rh", "1a", 0.1866, 0, 0.8743], ["Rh", "1a", 0.4391, 0, 0.3737], ["Rh", "1a", 0.688, 0, 0.8734], ["Rh", "1a", 0.9353, 0, 0.3737], ["Rh", "1b", 0.0628, 0.5, 0.1275], ["Rh", "1b", 0.3146, 0.5, 0.6239], ["Rh", "1b", 0.5653, 0.5, 0.1276], ["Rh", "1b", 0.8098, 0.5, 0.6229], ["Bi", "1a", 0.1257, 0, 0.2508], ["Bi", "1a", 0.3785, 0, 0.7494], ["Bi", "1a", 0.6261, 0, 0.2514], ["Bi", "1a", 0.87, 0, 0.7463], ["Bi", "1b", 0.2517, 0.5, 0.0029], ["Bi", "1b", 0.5026, 0.5, 0.4978], ["Bi", "1b", 0.7502, 0.5, 0.9996], ["Bi", "1b", 0.9955, 0.5, 0.4975]]}}, "notes_on_the_results": {"notes": ["No moments survive from a start with parallel spins.", "The band gap is indirect, from Γ to the zone-boundary point k = (0, 0.5, 0.5). The least direct gap lies at Γ. Here k is in the reciprocal axes of the conventional cell.", "Spin–orbit coupling narrows the gap in r²SCAN little, if at all. In our tests on such compounds of Pb, Bi or Po, that gap was typically 20 to 30% narrower than HSE06's, which may itself be too wide."]}, "run_times": {"relaxation_and_ground_state": ["The learned potential PET-MAD, first guess at the structure, which DFT may not use (24 atoms): 16 s on 4 vCPUs (Intel Xeon).", "r²SCAN single point, 2 runs (24 atoms): 33 s (24 k-points) and 53 s (18 k-points, spin-polarised) on 4 vCPUs (AMD EPYC).", "r²SCAN single point, 2 runs (24 atoms): 28 s (72 k-points) and 42 s (96 k-points) on 16 vCPUs (AMD EPYC).", "r²SCAN relaxation (24 atoms, 48 k-points, 4 steps): 35 s on 16 vCPUs (AMD EPYC).", "r²SCAN single point with band energies, 2 runs (24 atoms, 48 k-points): 32 s (bands at 25 k-points) and 69 s (bands at 108 k-points) on 16 vCPUs (AMD EPYC).", "r²SCAN+SOC single point with band energies (24 atoms, 24 k-points, bands at 14 k-points): 70 s on 16 vCPUs (AMD EPYC).", "Together these used 80 vCPU-minutes."]}}